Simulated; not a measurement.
{"formula": "Tb2O3", "space_group": "P-3m1", "property": "orbital make-up of the electronic states", "method": {"name": "r²SCAN, with Löwdin's projections of the states", "program": "our DFT code", "known_error": "In our tests on 61 crystals, our DFT code and VASP agreed within 0.05 eV on a centre and 1 point on a share nine times in ten, but another choice of orbitals often changes a share by 10 to 60% of itself, and typically moves a centre by 0.1 eV, or by 0.3 for an early metal's d and 0.7 for a metal's p."}, "notes": ["Our DFT code projects the states on free atoms' orbitals, made orthogonal by Löwdin's method, and our own script averages over energy, so counts and shares are approximate.", "A shell's centre is the mean energy of the middle 80% of its filled states, over all its element's atoms, and its marks are the means around their 10% and 90% points. Its count includes its share of the bonds, so a formally empty shell has one too.", "What a shell has below the lowest energy that is counted, as in the 2s bands of N, O and F, is left out, so its count can be short.", "Energies are from the valence-band top, and states are counted down to −12 eV. A shell may have gaps between its marks, so its centre is a mean and needn't be a level. Weight in a distant band can pull a mark far out, and the centre too.", "The shares of the highest filled and the lowest empty state are means over any states that are degenerate with them. Those within 0.3 eV can differ, since a flatter band nearby can outweigh that state.", "The rest of the states lies in shells that aren't named, such as most elements' outer s, or in no orbital, as between the atoms. Most metals' empty p shells aren't projected on, so their neighbours' counts and shares take in part of that weight.", "The d shell of Tb is wide enough to take in part of the neighbours' states, so its weight in the filled states can be too high.", "The remaining notes are on the crystal's structure and ground state.", "Tb is calculated as trivalent, with its 4f electrons held in the core, so their moment and levels are left out. Its PAW file is pslibrary's, regenerated with an added f projector that was set by agreement with VASP.", "Tb's filled 4f level can really lie above the anions' bands, and narrow the gap greatly.", "The gap in r²SCAN is usually too narrow, unless a real 4f level lies inside it."], "caution": "The crystal's structure or ground state is in some doubt; see the notes after the results.", "values": {"filled_shells": {"Tb 5d": {"electrons_per_atom": 1.2, "centre_eV": -2.35, "lower_mark_eV": -3.3, "upper_mark_eV": -1.0}, "O 2p": {"electrons_per_atom": 4.9, "centre_eV": -1.67, "lower_mark_eV": -3.1, "upper_mark_eV": -0.5}}, "shares_within_0.3_eV_of_the_valence_band_top_percent": {"O 2p": 95, "Tb 5d": 3, "the rest": 2}, "shares_within_0.3_eV_of_the_conduction_band_bottom_percent": {"Tb 5d": 84, "O 2p": 14, "the rest": 3}, "shares_of_the_highest_filled_state_percent": {"O 2p": 97, "Tb 5d": 1, "the rest": 2}, "shares_of_the_lowest_empty_state_percent": {"Tb 5d": 86, "O 2p": 11, "the rest": 3}}, "structure": {"cell": {"a": 3.684, "c": 5.837}, "sites": [["Tb", "2d", "1/3", "2/3", 0.2489], ["O", "1a", 0, 0, 0], ["O", "2d", "1/3", "2/3", 0.6459]], "relaxed_in": "r²SCAN", "starting_structure": "a calculated one from the Open Quantum Materials Database"}, "ground_state": {"method": "r²SCAN", "program": "our DFT code", "energy_above_hull_meV_per_atom": 37, "magnetic_order_without_4f_moments": "none"}, "notes_on_the_results": {"notes": ["The remaining notes are on the crystal's structure and ground state.", "The crystal lies 37 meV per atom above another structure of this formula, a measured one (COD 1537837) in space group Ia-3."]}, "run_times": {"this_property": ["Our DFT code, r²SCAN single point with density of states (5 atoms, 320 k-points, 2,890-point k-mesh for the density of states): 13 s on 4 vCPUs (AMD EPYC)."]}}